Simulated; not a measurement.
{"formula": "RbLiNpSe3", "space_group": "P2_1/m", "property": "band gap", "method": {"name": "HSE06, without phonons or spin–orbit coupling", "program": "dft", "known_error": "We have no test on such magnets, and in our tests on four magnetic dioxides of actinides HSE06 missed the measured gap by 0.3 eV on average."}, "notes": ["Whether the gap is direct is judged in the zone of the magnetic cell, which is twice as large as the crystal's primitive cell and folds its bands.", "Spin–orbit coupling, which is left out, splits a partly filled f shell, and may change this gap markedly.", "The remaining notes are on the crystal's structure and ground state.", "A partly filled 5f shell has several states in r²SCAN, and a calculation can end in one that is up to 0.1 eV per atom above the lowest, with another gap and another ranking of the magnetic orders.", "The ground state's moments on neptunium are the spins alone, without the orbital moments that spin–orbit coupling brings. The real moments on neptunium, and their order, may be quite different, or they may vanish.", "r²SCAN puts the filled 5f levels of neptunium too high and the empty ones too low, so the real gap may be much wider than r²SCAN's.", "r²SCAN+rVV10 can choose the wrong magnetic order, or give one to a crystal that really has none."], "caution": "The crystal's structure or ground state is in some doubt; see the notes after the results.", "structure": {"cell": {"a": 9.097, "b": 4.253, "c": 9.578, "beta": 107.25}, "sites": [["Rb", "2e", 0.2105, 0.25, 0.2572], ["Li", "2e", 0.0788, 0.25, 0.5942], ["Np", "2e", 0.681, 0.25, 0.1541], ["Se", "2e", 0.122, 0.25, 0.8691], ["Se", "2e", 0.5332, 0.25, 0.8444], ["Se", "2e", 0.7926, 0.25, 0.453]], "relaxed_in": "r²SCAN+rVV10", "starting_structure": "a calculated one from the Alexandria database"}, "values": {"band_gap_eV": 2.13, "gap_type": "direct", "least_direct_gap_eV": 2.13, "band_gap_with_spin_orbit_eV": null}, "ground_state": {"method": "r²SCAN+rVV10", "program": "dft", "energy_above_hull_meV_per_atom": 28, "band_gap_eV": 1.09, "band_gap_with_spin_orbit_eV": 0.97, "magnetic_order": "antiferromagnetic"}, "notes_on_the_results": {"notes": ["HSE06 with spin–orbit coupling isn't set up here for magnets. The change that the coupling makes in r²SCAN+rVV10 would leave a gap of 2.02 eV, but what it does to this partly filled shell there needn't hold in HSE06.", "The remaining notes are on the crystal's structure and ground state.", "The crystal lies 28 meV per atom above another structure of this formula, one from OQMD in space group Cmcm.", "The ground state's band edges weren't searched for again with spin–orbit coupling, so its gap with that may be too wide."]}, "run_times": {"this_property": ["HSE06 single point with band energies, 3 runs (24 atoms, 12 k-points, spin-polarised): from 11 min to 19 min (both of those: bands at 6 k-points) on 32 vCPUs, summing to 43 min.", "PBEsol+U single point, 2 runs (24 atoms, 8 k-points, spin-polarised): 35 s to 5.0 min each on 4 vCPUs (AMD EPYC).", "PBEsol+U search for the lowest filling of the orbitals (24 atoms, 8 k-points, spin-polarised, light settings): 5.4 min on 16 vCPUs (Intel Xeon).", "Together these used 25 vCPU-hours."]}}